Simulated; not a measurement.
{"film": "amorphous Ga–Zn oxide (Ga:Zn = 5:1)", "defect": "a proton", "series": "Protons in whole cells of amorphous In–Ga–Zn oxides, from film to film", "method": "Plane-wave PAW DFT in our DFT code, at the one k-point (¼, ¼, ¼) and at the film's own fixed lattice. r²SCAN found the structures, with the middle of a smooth cutoff at 330 eV in the searches and then at 540 eV. HSE06, DD-PBE0 and HISS are single points at those structures, at 510 eV. DD-PBE0 has 1/ε∞ = 0.309 of exact exchange, by the film's calculated ε∞, and HISS is a double range-separated hybrid. An even number of electrons was relaxed without spin, and then tested for a lower magnetic state in r²SCAN, but not in the hybrids. \"HSE06, relaxed\" has each structure converged again in HSE06. The search alone was at the k-point (½, ½, ½). A site is named by the metals about its O in the perfect film. The proton was relaxed from three starts on every O, and from more on the lower ones, with no anneal of the film. The hydride was relaxed in holes throughout the cell, and again about the lowest. A minimum or a hop wasn't kept if its atoms that move over 0.5 Å are 20 or more, and form a chain across the cell, and so join their own images. A glass can relax for good when it's disturbed. So at low or limiting minima the defect was undone and the film relaxed, and any gain of over 0.05 eV was added back there, and at each minimum that is nearer to that film than to the first. That test can miss a gain, so a low site may still owe some of its depth to one. It can also find a gain that a form hadn't taken, which puts that form too high. At −1, H was also searched throughout the cell as a hydroxyl beside two electrons that metals trap, mostly by drawing two metals together as the O between them made way. That search was at (¼, ¼, ¼), and passed over any form whose undoing left the glass itself lower. Each such form has its own correction for images. It had no hops, so how fast it arises is unknown. The table's energies are r²SCAN single points at 540 eV on the search's structures. An O's lowest minimum may also be one that the search for hops came upon, and the low sites were searched hardest. The cell's lowest were relaxed again at 540 eV. A linear fit of ours, of the hybrids' energies to interatomic distances, then picked any further minima of charge +1 that a hybrid might put under the lowest, and up to three of those were converged too. One was passed over if it lay in another relaxed film, or if its own or a neighbour's undoing showed a gain in r²SCAN, or by that fit one of over half its depth in a hybrid. No value is the fit's. A formation energy has the Fermi level at the same method's conduction edge, with the atoms at rest, counts O from ½O₂ and H from ½H₂, and has Kumagai and Oba's correction for a charge's images, as the mean over the cell's converged structures at that charge. The level is the Fermi level at which the lowest forms that were found at the two charges tie, wherever they lie in the cell. It's counted from that edge, so one in the gap is negative. Lengths, charges and harmonic wavenumbers are r²SCAN's. In, Ga and Zn count as bonded to O within 2.65, 2.35 and 2.5 Å, and to H within 2.45, 2.2 and 2.25. A bond to O is broken or made if it passes that by 0.15 Å on both sides.", "film's_making": "The film is modelled by 8 cubic, periodic and stoichiometric cells of 174 atoms, with no surface and no hydrogen of their own. A learned potential cooled each from a melt, at 10 K/ps from 1,900 to 700 K, at no pressure. r²SCAN relaxed the cells to zero pressure, though a cube keeps a shear stress of about 1 GPa, and aged them: it put a vacancy (neutral, and +2) or a proton at each O, or a hydride beside each metal atom, relaxed, undid that and relaxed again, and kept any form that was over 0.04 eV lower with no O–O or metal–metal bond. A wider search can still find lower ones. A sputtered or ALD film isn't made so, and its structure may differ.", "known_errors": "In six cells of different compositions, r²SCAN's search for the proton went on with more starts at every O and about 70% more hops, which lowered the lowest site in one, by 0.06 eV. An anneal by a learned potential, of 32 ps at up to 900 K, then led to a deeper site in two, by 0.12 and 0.18 eV (9 and 15% of the long-range barrier), or in all six, by up to 0.5, if changes that span the cell count. None of those cells was of lowered density. Some of a site's depth in a hybrid may be a gain of the film's that r²SCAN lacks. The remaining tests were of defects at single sites in such films. Forms in five compositions were relaxed again in cells eight times as large, in r²SCAN at the lower cutoff and with no new search. Some bare vacancies then gave their electrons to the band, and fell by 0.4 to 1.5 eV (30% of r²SCAN's gap or more), so the small cell can hold forms that a film wouldn't. They were all three neutral ones whose filled level lay within 0.3 eV of the conduction edge, three of 13 from there to 0.7, and seven of nine at +1 within 0.6, but none of 13 deeper forms. With electrons kept at the defect, 39 levels moved by 0.05 eV (root mean square; 4% of that gap), and 81 formation energies by 0.06, but 20 others, in which more than five atoms move over 0.5 Å, by 0.18 (15%). At the same structures, 16 r²SCAN levels differed in VASP by 0.04 eV, and 40 formation energies by 0.07 (root mean squares; 3 and 5% of the gap). From each method's conduction edge, 29 levels lay on average 0.57 eV higher in r²SCAN than in the RPA with G₀W₀'s edge, and 0.40 higher in HSE06 (19 and 14% of G₀W₀'s gap). DD-PBE0's and HISS's differed from the RPA's by 2 and 5% of it (root mean squares), though their gaps are 17% wider. Those tests were made before the hydroxyl was searched at −1. With about twice the starts its energy stayed within 0.05 eV at 17 of 24 sites, fell at six, by up to 0.3 eV (about 25% of r²SCAN's gap), and rose at one, by 0.4. A site then also starts from the whole cell's other minima, which lowered about one in eight, by a median of 0.3 eV and up to 1.2. Others may be missed by as much. In cells eight times as large, 20 forms with two electrons trapped beside one H were relaxed again too. Five of the nine whose filled level lay over r²SCAN's conduction edge or within 0.3 eV of it gave them to the band, but none of 11 deeper ones. With their electrons kept, their levels moved by 0.05 eV (root mean square; 3% of r²SCAN's gap). With the hydroxyl, 13 r²SCAN levels differed in VASP by 0.02 eV (2% of the gap), and 11 lay on average 0.57 eV over the RPA's, HSE06's 0.36 over, DD-PBE0's 0.04 under and HISS's 0.06 over (19, 12, 1 and 2% of G₀W₀'s gap). The correction for images puts its whole charge at the H, which by a model of two point charges lowers its level by about 0.02 eV.", "lab_check": "We found no measured thermodynamic level or formation energy of this defect in an amorphous film, so those and their trends with composition are unchecked. r²SCAN and HSE06 make H a shallow donor in crystalline ZnO, In₂O₃ and β-Ga₂O₃, as H or muonium is observed to be, while DD-PBE0 and HISS put its (+1/−1) level 0.3 eV under β-Ga₂O₃'s conduction edge. In dense amorphous InGaZnO₄ each method makes the lowest H⁺ stabler than the lowest H⁻ up to the conduction edge, in all eight cells, and in HSE06 no neutral atom was stable at any of 58 sites, as measured carriers and muons imply. A hydroxyl beside two trapped electrons, which was searched after that check, is stabler than the cell's lowest H⁺ at the edge in one of them in DD-PBE0 and HISS, and in none in r²SCAN or HSE06. With no bar set, H⁻'s filled level there (at the 50 or so sites where it stood out from the valence band) was on average 27% shallower in HSE06 than a measured state that grows with H but may be OH's, and 3 to 6% deeper in HISS and DD-PBE0. Five of hydrogen's harmonic wavenumbers in crystalline ZnO and In₂O₃ were 5.3% from measured ones in r²SCAN (root mean square, with the stretches' anharmonicity taken out), which just misses our bar of 5%. HSE06's gap of amorphous InGaZnO₄ is 21% under measured ones, and DD-PBE0's and HISS's are 8 to 9% over.", "cell": {"name": "cell 4", "atoms": "Ga60 Zn12 O102", "side_Å": 12.78, "film's_density_g/cm³": 5.2, "defects_per_cm³": "5e+20"}, "table_in_r²SCAN": {"columns": "the O and its metals; and at its lowest minimum, H's distances to that O and to the next in Å, the furthest move of an atom of the film in Å, and the energy. Energies are in eV, over the table's lowest.", "rows": ["72 Ga3 0.978 1.88 0.4 1.09", "73 Ga3 1.001 1.70 0.3 1.49", "74 Ga2Zn 0.979 2.23 0.5 1.22", "75 Ga3 0.996 1.80 0.8 0.93", "76 Ga3 1.010 1.74 0.8 0.95", "77 Ga3 0.974 2.11 0.3 1.81", "78 Ga4 1.068 1.35 0.5 1.55", "79 Ga2Zn 0.983 1.87 1.0 1.15", "80 Ga3Zn 0.982 2.13 0.6 1.27", "81 Ga3Zn 0.968 2.08 1.1 1.44", "82 Ga3 0.973 1.93 0.8 0.81", "83 Ga2Zn 0.999 1.62 0.4 1.08", "84 Ga3 1.022 1.49 1.1 0.40", "85 Ga3Zn 1.007 1.60 0.6 1.14", "86 Ga2Zn2 0.983 1.86 0.8 1.14", "87 Ga3 0.983 2.28 0.3 1.61", "88 Ga3 1.031 1.53 1.3 0.93", "89 Ga2Zn 0.988 2.10 0.3 1.47", "90 Ga3 0.972 2.26 1.0 0.35", "91 Ga3 0.976 2.06 0.2 1.20", "92 Ga3 1.013 1.52 1.0 1.00", "93 Ga2Zn 0.976 2.19 0.8 0.77", "94 Ga3 0.991 1.85 0.3 0.72", "95 Ga3 0.994 1.66 1.2 0.25", "96 Ga3 0.975 1.97 1.1 0.85", "97 Ga2Zn 0.978 2.08 0.5 1.05", "98 Ga3 1.004 1.58 0.3 0.74", "99 Ga3 0.996 1.66 0.6 1.24", "100 Ga3 0.986 1.94 0.3 1.28", "101 Ga3 0.973 1.95 0.4 1.36", "102 Ga2Zn 0.990 1.78 1.1 0.52", "103 Ga2Zn 0.973 2.61 0.2 1.45", "104 Ga3 0.979 2.20 0.6 1.67", "106 GaZn2 0.977 1.97 0.6 0.54", "107 GaZn2 0.971 2.82 0.3 0.84", "108 Ga3Zn 1.040 1.47 0.5 1.30", "109 Ga3 0.974 2.52 0.3 1.81", "110 Ga2Zn 1.027 1.50 0.6 1.30", "111 Ga2Zn 0.979 2.19 0.7 1.07", "112 Ga4 1.001 1.92 0.8 1.66", "113 Ga2Zn 0.987 1.92 0.5 1.12", "114 Ga3Zn 0.980 2.06 0.4 1.30", "115 Ga2Zn 0.982 1.77 0.4 1.30", "116 Ga2Zn 1.009 1.65 0.4 1.09", "117 Ga3 0.973 2.44 0.3 1.45", "118 Ga3 0.978 1.92 0.4 1.13", "119 Ga2Zn 0.982 1.75 1.1 0.77", "121 Ga3 0.987 1.67 0.6 1.06", "122 Ga2Zn 1.006 1.65 1.2 1.27", "123 Ga2Zn 0.980 2.07 1.3 0.99", "124 Ga2Zn 0.985 1.83 0.5 0.92", "125 Ga3 1.090 1.34 1.1 0.93", "126 Ga2Zn2 0.993 1.73 1.0 0.87", "127 Ga2Zn 0.995 1.74 1.3 0.96", "128 Ga2Zn 0.992 1.78 0.2 1.17", "129 Ga2Zn 0.975 2.09 0.4 1.23", "130 Ga3 0.975 2.29 1.0 0.63", "131 Ga3 0.986 1.97 0.4 1.89", "132 Ga3Zn 0.976 2.18 0.3 1.39", "133 Ga3 1.017 1.57 0.4 1.30", "134 Ga2 0.971 2.05 0.7 0.14", "135 Ga3 0.984 1.93 1.9 1.04", "136 Ga4 1.023 1.55 0.5 1.67", "137 Ga3 0.988 1.81 0.5 0.87", "138 Ga2Zn 0.986 1.71 0.3 0.99", "139 Ga3 0.988 1.71 0.3 0.93", "140 Ga2Zn 1.000 1.66 0.3 1.32", "141 Ga3 1.027 1.47 0.5 0.85", "142 Ga3 1.035 1.44 0.2 0.79", "143 Ga2Zn 0.976 2.37 0.8 0.75", "144 Ga3 0.976 1.99 0.5 0.68", "145 Ga2Zn2 0.970 1.98 1.0 1.50", "146 Ga3 0.970 2.35 0.2 1.47", "147 Ga3 0.976 1.91 1.3 0.88", "148 Ga3 0.993 1.83 1.0 1.42", "149 Ga2Zn 0.975 2.15 0.7 0.93", "150 Ga3Zn 0.979 1.81 0.5 1.10", "151 Ga3 0.970 1.89 1.1 0.49", "152 Ga2Zn2 0.973 2.40 1.0 1.01", "153 Ga3 1.107 1.29 1.0 1.19", "154 Ga2Zn 0.974 2.19 1.3 1.45", "155 Ga3 0.996 1.91 0.4 1.29", "156 Ga3 0.982 2.22 0.4 1.01", "157 Ga2Zn 0.979 2.13 0.5 0.76", "158 Ga3 0.973 2.63 0.5 1.73", "159 Ga2Zn 1.055 1.47 0.7 1.30", "160 Ga3 1.026 1.50 1.2 0.00", "161 Ga3 1.013 1.55 1.2 0.57", "162 Ga2Zn 0.971 1.99 1.1 0.62", "163 Ga3 0.977 2.13 1.1 1.10", "164 Ga3 0.977 1.80 0.8 0.81", "165 Ga3 1.022 1.64 0.3 1.23", "166 Ga2Zn 0.977 2.08 0.5 0.93", "167 Ga3 0.987 1.63 0.4 1.63", "168 Ga3 1.003 1.75 0.6 1.27", "169 Ga3 0.975 2.46 0.9 1.23", "170 Ga3Zn 0.975 2.24 0.6 1.12", "171 Ga3 1.014 1.57 0.5 0.84", "172 Ga3 0.974 2.27 0.3 1.30", "173 Ga3 0.995 1.82 0.5 1.32"], "mean_eV": 1.09, "standard_deviation_eV": 0.36, "mean_by_metals_eV": {"Ga2Zn": "1.07 at 29 sites", "Ga3": "1.07 at 53 sites", "Ga2Zn2": "1.13 at 4 sites", "Ga3Zn": "1.26 at 8 sites", "Ga4": "1.62 at 3 sites"}}, "O_on_which_no_minimum_was_kept": {"Ga2Zn": 1, "Ga3": 1}, "cell's_gap_eV": {"r²SCAN": 2.16, "HSE06": 3.33, "DD-PBE0": 4.65, "HISS": 4.38, "HSE06, relaxed": 3.34}, "lowest_at_charge_+1": [{"site": "O 160 (Ga3)", "its_metals_in_the_perfect_film_(and_how_many_O_each_has)": "Ga at 1.83 Å (4 O), Ga at 1.94 Å (5 O), Ga at 1.95 Å (5 O)", "hydrogen_is": "a hydroxyl", "hydrogen": [{"nearest_O_Å": 1.026, "next_O_Å": 1.5, "between_those_O_Å": 2.52, "nearest_O's_metals": "Ga at 1.86 Å (4 O), Ga at 1.97 Å (5 O)", "Bader_charge_e": 0.65}], "H's_wavenumbers_cm⁻¹": [2539, 1365, 948], "film's_change": {"furthest_move": "Ga by 1.17 Å", "move_over_0.5_Å": "2 Ga", "bonds_broken": "2 Ga–O", "bonds_made": "2 Ga–O and 1 Zn–O"}, "atoms_within_3.5_Å_xyz": "H 0.00 0.00 0.00; O -0.39 -0.87 -0.37; O 0.57 1.31 0.46; Ga 0.40 -2.36 0.41; Ga -1.93 -0.35 -1.49; Ga 1.88 1.07 1.71; O -0.68 0.47 -2.67; O -1.11 0.31 2.60; O 1.44 -0.52 2.40; O -2.87 0.51 -0.19; Ga 1.11 0.15 -2.70; Ga 0.64 2.96 -0.21; Ga -2.61 0.59 1.63; O 2.21 -2.18 0.55; O 2.73 0.49 -1.83; O -0.52 -2.62 2.02; Ga -0.02 -1.32 3.21", "formation_energy_eV": {"r²SCAN": -0.67, "HSE06": -0.46, "DD-PBE0": 0.06, "HISS": -0.07, "HSE06, relaxed": -0.44}}, {"site": "O 134 (Ga2)", "its_metals_in_the_perfect_film_(and_how_many_O_each_has)": "Ga at 1.75 Å (4 O), Ga at 1.79 Å (5 O)", "hydrogen_is": "a hydroxyl", "hydrogen": [{"nearest_O_Å": 0.971, "next_O_Å": 2.05, "between_those_O_Å": 2.97, "nearest_O's_metals": "Ga at 1.91 Å (5 O), Ga at 1.91 Å (6 O)", "Bader_charge_e": 0.59}], "H's_wavenumbers_cm⁻¹": [3617, 1150, 658], "film's_change": {"furthest_move": "O by 0.74 Å", "move_over_0.5_Å": "1 O", "bonds_made": "2 Ga–O"}, "atoms_within_3.5_Å_xyz": "H 0.00 0.00 0.00; O 0.42 0.80 -0.37; O -0.17 -1.64 1.22; Ga -0.39 1.01 -2.08; Ga 2.11 0.91 0.52; O -1.97 0.26 -1.32; O 1.22 0.40 2.23; Ga -0.54 -0.16 2.60; O -2.04 0.55 1.71; O 2.58 -0.93 0.11; Ga 1.61 -2.11 1.17; Ga -2.94 0.86 0.13; O 0.35 -0.38 -3.08; Ga -0.77 -3.05 0.13; O -1.20 -2.48 -1.61", "formation_energy_eV": {"r²SCAN": -0.53, "HSE06": -0.27, "DD-PBE0": 0.27, "HISS": 0.18, "HSE06, relaxed": -0.25}}], "lowest_H⁻_at_charge_−1,_from_163_starts": [{"hydrogen_is": "H on metal", "hydrogen": [{"nearest_O_Å": 2.505, "its_metals": "Zn at 1.72 Å (4 O), Ga at 1.75 Å (4 O)", "Bader_charge_e": -0.47}], "H's_wavenumbers_cm⁻¹": [1514, 914, 771], "film's_change": {"furthest_move": "Zn by 0.55 Å", "move_over_0.5_Å": "1 Zn"}, "atoms_within_3.5_Å_xyz": "H 0.00 0.00 0.00; Zn -0.15 -0.69 1.57; Ga -0.29 1.48 -0.88; O -2.13 1.24 -0.45; O 1.63 1.42 -1.33; O -1.39 -0.54 -2.20; O 1.61 -0.07 2.24; O -1.38 0.73 2.43; O 1.22 -2.47 1.05; Ga -2.81 -0.52 -0.84; O 0.26 2.96 0.24; Ga 2.58 -1.28 1.25; O -2.16 -2.31 -0.62; O -1.59 -1.97 2.04; Ga -2.70 1.29 1.32; Ga -0.98 -2.39 -2.17; Ga 2.05 2.75 -0.01; Ga 2.99 0.19 -1.72", "formation_energy_eV": {"r²SCAN": 0.39, "HSE06": 0.25, "DD-PBE0": -0.26, "HISS": -0.02, "HSE06, relaxed": 0.23}}, {"hydrogen_is": "H on metal", "hydrogen": [{"nearest_O_Å": 2.365, "its_metals": "Ga at 1.59 Å (4 O), Ga at 2.06 Å (4 O)", "Bader_charge_e": -0.45}], "H's_wavenumbers_cm⁻¹": [1803, 793, 671], "film's_change": {"furthest_move": "O by 1.93 Å", "move_over_0.5_Å": "4 O", "bonds_broken": "1 Ga–O and 1 Zn–O", "bonds_made": "2 Ga–O and 1 Zn–O"}, "atoms_within_3.5_Å_xyz": "H 0.00 0.00 0.00; Ga 0.44 1.33 0.75; Ga -1.24 -0.19 -1.63; O -2.03 -1.19 -0.20; O 1.64 1.77 -0.83; Ga -1.06 -2.30 0.99; O -0.18 -1.51 2.30; O 0.07 -1.12 -2.57; O -1.22 1.63 -2.00; O -0.65 1.41 2.42; O -0.67 2.82 0.32; Zn 2.70 0.15 -1.18; Zn 0.98 -2.51 -1.40; O 2.56 -1.64 -0.68; O 2.05 1.60 1.72; O -0.09 -3.47 -0.05", "formation_energy_eV": {"r²SCAN": 0.51, "HSE06": 0.31, "DD-PBE0": -0.23, "HISS": -0.02, "HSE06, relaxed": 0.29}}], "level_(+1/−1)_with_H⁻_alone_at_−1,_from_the_conduction_edge_eV": {"r²SCAN": 0.53, "HSE06": 0.36, "DD-PBE0": -0.16, "HISS": 0.03, "HSE06, relaxed": 0.33}, "methods_agree_on_its_sign": false, "lowest_hydroxyls_beside_two_trapped_electrons_at_charge_−1,_from_344_starts": [{"hydrogen_is": "a hydroxyl", "hydrogen": [{"nearest_O_Å": 0.963, "next_O_Å": 2.45, "between_those_O_Å": 2.9, "nearest_O's_metals": "Ga at 1.92 Å (5 O), Zn at 2.04 Å (5 O)", "Bader_charge_e": 0.54}], "trapped_electrons": {"of_the_highest_filled_level": "Ga with 3 O has 18% (and gains 0.65 e), Ga with 3 O has 17% (and gains 0.62 e)", "closest_of_those_metals": "Ga–Ga at 2.51 Å, against 3.29 in the perfect film"}, "H's_wavenumbers_cm⁻¹": [3761, 854, 553], "film's_change": {"furthest_move": "O by 3.51 Å", "move_over_0.5_Å": "6 O, 2 Ga and 1 Zn", "bonds_broken": "3 Ga–O and 1 Zn–O", "bonds_made": "6 Ga–O and 3 Zn–O"}, "atoms_within_3.5_Å_xyz": "H 0.00 0.00 0.00; O -0.79 0.45 0.31; O 0.69 -1.60 1.71; Zn -0.80 0.13 2.32; Ga -1.00 2.21 -0.44; O 1.01 2.13 -0.80; Ga 2.02 -0.28 1.48; Ga 2.36 0.74 -0.79; Ga -1.81 -1.55 -1.51; O -0.52 -2.71 -0.78; O 1.00 0.87 2.60; O -2.43 0.21 -1.82; O -0.38 -1.42 -2.93; Ga 0.15 -3.20 0.92; O 2.32 -0.07 -2.47; O -3.09 -1.48 -0.06; O -2.84 2.04 0.08", "formation_energy_eV": {"r²SCAN": 0.35, "HSE06": 0.19, "DD-PBE0": -0.24, "HISS": 0.17, "HSE06, relaxed": 0.16}, "notes": ["The film doesn't go back once this form is undone, but in r²SCAN stays 2.02 eV over where it began, which could hide a gain of its own."]}, {"hydrogen_is": "a hydroxyl", "hydrogen": [{"nearest_O_Å": 0.969, "next_O_Å": 2.18, "between_those_O_Å": 3.07, "nearest_O's_metals": "Ga at 1.92 Å (4 O), Zn at 2.25 Å (5 O)", "Bader_charge_e": 0.55}], "trapped_electrons": {"of_the_highest_filled_level": "Ga with 3 O has 24% (and gains 0.72 e), Ga with 4 O has 15% (and gains 0.43 e)", "closest_of_those_metals": "Ga–Ga at 2.48 Å, against 2.91 in the perfect film"}, "H's_wavenumbers_cm⁻¹": [3657, 1146, 571], "film's_change": {"furthest_move": "O by 1.86 Å", "move_over_0.5_Å": "3 O and 2 Ga", "bonds_broken": "2 Ga–O", "bonds_made": "4 Ga–O and 1 Zn–O"}, "atoms_within_3.5_Å_xyz": "H 0.00 0.00 0.00; O -0.17 0.62 -0.73; O -0.35 -0.71 2.03; Ga 1.46 1.61 -0.48; O 0.74 -1.92 -1.15; Ga -1.98 -0.54 1.18; Ga -0.99 -1.45 -1.78; O -2.30 -0.83 -0.61; Zn -2.34 1.16 -0.93; O -2.23 1.30 1.20; Ga 2.63 0.22 1.21; O 0.55 2.90 0.72; O 2.24 -1.50 1.81; Ga -1.17 2.73 1.41; O -0.02 -0.80 -3.25; O 1.09 2.39 -2.24", "formation_energy_eV": {"r²SCAN": 0.69, "HSE06": 0.53, "DD-PBE0": 0.07, "HISS": 0.46, "HSE06, relaxed": 0.51}, "notes": ["The film doesn't go back once this form is undone, but in r²SCAN stays 0.40 eV over where it began, which could hide a gain of its own."]}, {"hydrogen_is": "a hydroxyl", "hydrogen": [{"nearest_O_Å": 0.974, "next_O_Å": 1.99, "between_those_O_Å": 2.93, "nearest_O's_metals": "Ga at 1.90 Å (5 O), Ga at 2.00 Å (4 O)", "Bader_charge_e": 0.61}], "trapped_electrons": {"of_the_highest_filled_level": "Ga with 3 O has 28% (and gains 0.81 e), Ga with 4 O has 16% (and gains 0.35 e)", "closest_of_those_metals": "Ga–Ga at 2.56 Å, against 3.31 in the perfect film"}, "H's_wavenumbers_cm⁻¹": [3557, 1054, 618], "film's_change": {"furthest_move": "O by 1.50 Å", "move_over_0.5_Å": "1 O", "bonds_broken": "1 Ga–O"}, "atoms_within_3.5_Å_xyz": "H 0.00 0.00 0.00; O -0.78 0.57 0.11; O 1.91 -0.59 0.03; Ga -2.05 -0.13 1.33; Ga -0.45 2.51 -0.24; O -1.09 -1.76 1.63; O 1.27 2.32 0.56; O 0.06 -2.72 -0.69; Ga 2.46 0.78 1.16; Zn 1.61 -2.40 0.68; O -2.80 -1.30 -0.14; Ga -1.65 -2.76 -0.01; Ga 2.82 -0.45 -1.59; O -0.47 2.45 -2.15; O 1.66 1.17 2.80", "formation_energy_eV": {"r²SCAN": 0.67, "HSE06": 0.46, "DD-PBE0": -0.02, "HISS": 0.24, "HSE06, relaxed": 0.44}}], "that_level_with_the_lower_of_H⁻_and_a_hydroxyl_beside_two_trapped_electrons_eV": {"r²SCAN": 0.51, "HSE06": 0.32, "DD-PBE0": -0.16, "HISS": 0.03, "HSE06, relaxed": 0.3}, "methods_agree_on_that_one's_sign": false, "notes": ["The defect was undone at 73 minima of charge +1, and the film gained under 0.05 eV at each."], "run_times": ["rough r²SCAN relaxations of a search, in our DFT code, 39 runs (175 atoms): 77 to 643 s each on 8 vCPUs (AMD EPYC, Intel Xeon).", "rough r²SCAN relaxations of a search, in our DFT code, 42 runs (174 to 175 atoms): 8 to 48 s each on one H200.", "r²SCAN single points at the search's sites, with the search for lower states, in our DFT code, 5 runs (175 atoms): 17 to 89 s each on one H200.", "r²SCAN single points at the search's sites, with the search for lower states, in our DFT code (175 atoms): 10 s on one H100.", "r²SCAN relaxation and single point, in our DFT code, 8 runs (174 to 175 atoms): 11 to 16 s each on one H200.", "single points in HSE06, DD-PBE0, HISS, with the search for lower states, in our DFT code, 17 runs (174 to 175 atoms): 35 to 53 s each on one H200.", "HSE06 relaxation and single point, in our DFT code, 8 runs (174 to 175 atoms): 18 to 26 s each on one H200.", "single points in r²SCAN, HSE06, DD-PBE0, HISS, with the search for lower states, in our DFT code (174 atoms): 113 s on one H200.", "single points in HSE06, with the search for lower states, in our DFT code (174 atoms): 34 s on one H200.", "the whole cell's rough r²SCAN force constants, by finite differences, in our DFT code, 14 runs (175 atoms): 109 to 127 s each on one H200.", "r²SCAN saddle search and single point, in our DFT code, 9 runs (175 atoms): 12 to 14 s each on one H200.", "HSE06 saddle search and single point, in our DFT code, 9 runs (175 atoms): 22 to 27 s each on one H200.", "the molecule H₂ in each method, in our DFT code (2 atoms): 41 s on one H200.", "r²SCAN saddle search and single point, in our DFT code, 5 runs (175 atoms): 163 to 359 s each on 8 vCPUs (AMD EPYC, Intel Xeon).", "single points in HSE06, DD-PBE0, HISS, with the search for lower states, in our DFT code, 8 runs (175 atoms): 38 to 63 s each on one H100.", "HSE06 saddle search and single point, in our DFT code, 4 runs (175 atoms): 28 to 36 s each on one H100.", "the whole cell's rough r²SCAN force constants, by finite differences, in our DFT code, 5 runs (175 atoms): 137 to 150 s each on one H100.", "r²SCAN force constants by finite differences, in our DFT code, 7 runs (175 atoms): 10 to 18 s each on one H200.", "rough r²SCAN relaxations of a search, in our DFT code, 92 runs (174 to 175 atoms): 116 to 2,331 s each on 4 vCPUs (AMD EPYC, Intel Xeon).", "r²SCAN relaxation and single point, in our DFT code, 5 runs (174 to 175 atoms): 151 to 352 s each on 8 vCPUs (AMD EPYC, Intel Xeon).", "HSE06 relaxation and single point, in our DFT code, 3 runs (175 atoms): 21 to 31 s each on one H100.", "r²SCAN force constants by finite differences, in our DFT code, 3 runs (175 atoms): 313 to 319 s each on 8 vCPUs (AMD EPYC)."]}